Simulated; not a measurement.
{"formula": "NaBa3IrO6", "space_group": "R-3c", "property": "phonon spectrum", "method": {"name": "harmonic phonons by finite displacements in r²SCAN", "program": "The DFT code for the forces and phonopy 4.13 for the interpolation, with our own scripts for the force constants and sums", "known_error": "In our tests of r²SCAN on magnetic insulators, mostly with a U, the highest optical frequency at Γ, without any longitudinal shift, was typically 1% from the measured one and at worst 35% (17 crystals), and the entropy, which lacks the spins' part, up to 22% too low (4)."}, "notes": ["The force constants are from frozen waves at 8 distinct wavevectors, on a superlattice that is at least 14 Å across.", "In its magnetic state the force constants repeat in a cell 2 times the primitive one, in which modes are counted.", "The modes are counted in a larger cell than the crystal's primitive one, and each wave holds several of the crystal's own. So Γ, the zone's boundary and a wave that doubles the cell are here the larger cell's, and no frequency counts as the crystal's value at one of those.", "The sums over the modes are given whether or not the crystal survives to each temperature, and leave out anharmonicity, thermal expansion and the spins' part.", "An instability between the calculated wavevectors could be missed, as could a weak one to a uniform strain.", "The Debye temperature is that of a Debye spectrum with the same mean frequency, and can lie far from the usual one, which rests on the sound waves.", "Wavevectors q are in the reciprocal axes of the conventional cell.", "The values leave out spin–orbit coupling.", "The remaining notes are on the crystal's structure and ground state.", "The magnetic orders were compared without spin–orbit coupling, which is strong on Ir, and can change which is lowest.", "r²SCAN can choose the wrong magnetic order, or give one to a crystal that really has none."], "caution": "Some of these results are doubtful; see the notes after them.", "values": {"has_imaginary_modes": false, "highest_frequency_cm-1": 634, "dispersion_in_the_larger_cell_cm-1": {"(ζ, 0, 0)": {"ζ = 0": [0, 0, 0, 59, 67, 71, 75, 77, 80, 82, 82, 83, 85, 86, 86, 88, 89, 92, "…", 569, 572, 575, 597, 634], "ζ = 3/4*": [39, 40, 61, 62, 68, 72, 74, 77, 78, 81, 81, 83, 83, 86, 89, "…", 563, 578, 579, 597, 620], "ζ = 3/2": [59, 61, 66, 67, 71, 71, 75, 76, 77, 78, 80, 80, 82, 83, 85, 85, "…", 575, 580, 584, 586, 597]}, "(ζ, ζ, 0)": {"ζ = 0": [0, 0, 0, 59, 67, 71, 75, 77, 80, 82, 82, 83, 85, 86, 86, 88, 89, 92, "…", 569, 572, 575, 597, 634], "ζ = 1/6*": [26, 28, 51, 51, 54, 69, 75, 79, 81, 82, 83, 84, 84, 87, 87, "…", 560, 571, 574, 613, 629], "ζ = 1/4": [39, 39, 41, 41, 74, 74, 77, 77, 79, 79, 81, 81, 82, 82, 88, 88, 90, 90, 92, 92, 101, "…", 552, 552, 572, 572, 622, 622]}, "(0, 0, ζ)": {"ζ = 0": [0, 0, 0, 59, 67, 71, 75, 77, 80, 82, 82, 83, 85, 86, 86, 88, 89, 92, "…", 569, 572, 575, 597, 634], "ζ = 3/4*": [48, 50, 51, 51, 74, 75, 77, 78, 78, 80, 82, 87, 87, 88, 89, "…", 564, 575, 577, 604, 613], "ζ = 3/2": [57, 58, 60, 61, 76, 76, 77, 77, 79, 79, 82, 83, 88, 88, 95, 96, 97, "…", 566, 571, 571, 603, 604]}}, "density_of_states": {"bin_width_cm-1": 40, "percent_of_modes": [1, 6, 18, 11, 9, 5, 5, 7, 10, 7, 2, 5, 5, 4, 3, 1]}, "mean_frequency_cm-1": 263, "mean_frequency_by_element_cm-1": {"Na": 211, "Ba": 106, "Ir": 187, "O": 362}, "debye_temperature_of_the_mean_frequency_K": 504, "widest_gap_cm-1": 15, "branch_groups": [{"branches": 48, "range_cm-1": [0, 162], "kinetic_energy_percent": {"Ba": 73, "Ir": 19}}, {"branches": 28, "range_cm-1": [172, 293], "kinetic_energy_percent": {"O": 57, "Na": 39}}, {"branches": 32, "range_cm-1": [305, 418], "kinetic_energy_percent": {"O": 94}}, {"branches": 24, "range_cm-1": [433, 634], "kinetic_energy_percent": {"O": 94}}], "zero_point_energy_meV_per_atom": 48.9, "vibrational_free_energy_meV_per_atom": {"50 K": 49, "100 K": 46, "200 K": 32, "298 K": 10, "600 K": -99, "1000 K": -301}, "vibrational_entropy_J_per_K_mol_atoms": {"50 K": 2.4, "100 K": 7.9, "200 K": 18.1, "298 K": 26.1, "600 K": 42.0, "1000 K": 54.4}, "isochoric_heat_capacity_J_per_K_mol_atoms": {"50 K": 5.0, "100 K": 11.1, "200 K": 18.2, "298 K": 21.3, "600 K": 23.9, "1000 K": 24.6}, "isochoric_specific_heat_at_298_K_J_per_g_K": 0.323, "mean_on_site_force_constant_N_per_m": {"Na": 64, "Ba": 104, "Ir": 612, "O": 139}, "rms_displacement_along_one_axis_at_298_K_Å": {"Na": 0.101, "Ba": 0.083, "Ir": 0.061, "O": 0.089}, "rms_displacement_along_one_axis_at_0_K_Å": {"Na": 0.061, "Ba": 0.036, "Ir": 0.027, "O": 0.059}, "rms_displacement_by_axis_at_298_K_Å": {"Na": {"c": 0.088, "perpendicular to c": 0.107}, "Ba": {"c": 0.083, "perpendicular to c": 0.082}, "Ir": {"c": 0.062, "perpendicular to c": 0.061}, "O": {"c": 0.087, "perpendicular to c": 0.091}}}, "structure": {"cell": {"a": 10.143, "c": 11.9}, "sites": [["Na", "6a", 0, 0, 0.25], ["Ba", "18e", 0.3562, 0, 0.25], ["Ir", "6b", 0, 0, 0], ["O", "36f", 0.0169, 0.167, 0.4008]], "relaxed_in": "r²SCAN", "starting_structure": "a measured one from the Crystallography Open Database"}, "ground_state": {"method": "r²SCAN", "program": "dft", "energy_above_hull_meV_per_atom": 0, "magnetic_order": "antiferromagnetic"}, "notes_on_the_results": {"notes": ["With so small a gap the electrons are smeared by 0.15 eV, as a metal's are, which can put some of them across it.", "The band gap in r²SCAN is too small for Born charges, so the LO–TO splitting is left out near Γ, and the top of each band of modes may be too low. So may the highest frequency, and any gap between the bands may be too wide or not be real.", "At Γ the optical modes are at 59, 67, 71, 75, 77, 80, 82, 82, 83, 85, 86, 86, 88, 89, 92, 93, 94, 97, 104, 105, 107, 107, 108, 108, 110, 110, 111, 116, 119, 125, 127, 127, 130, 130, 134, 135, 138, 139, 139, 140, 145, 147, 155, 156, 157, 174, 178, 179, 180, 184, 187, 187, 188, 192, 196, 196, 200, 203, 216, 216, 220, 233, 234, 236, 245, 248, 251, 262, 263, 265, 274, 289, 290, 305, 310, 310, 314, 318, 319, 321, 322, 324, 324, 327, 328, 330, 335, 337, 340, 341, 346, 348, 354, 354, 358, 363, 369, 371, 375, 376, 382, 385, 387, 405, 418, 445, 452, 459, 462, 466, 466, 468, 471, 478, 498, 500, 503, 513, 520, 525, 531, 532, 535, 567, 569, 572, 575, 597 and 634 cm⁻¹.", "On the zone's boundary, where a wave doubles the cell, the lowest mode at each point is 39 cm⁻¹ at q = (0, 1/4, 1/2), 39 cm⁻¹ at q = (1/4, 1/4, 0), 56 cm⁻¹ at q = (1/2, 0, 1/2), 59 cm⁻¹ at q = (1/2, 1/2, 0), 62 cm⁻¹ at q = (3/4, 0, 0) and 63 cm⁻¹ at q = (1/4, 1/2, 1/2). The softest has 59% of its kinetic energy on Ba, 27% on Ir and 13% on O, and moves the atoms mostly perpendicular to c.", "The forces are those of its calculated antiferromagnetic order at 0 K.", "The dispersion's lines are in the reciprocal axes of the conventional cell, and run from Γ up to the wave that doubles the cell in which modes are counted, so each point also has the modes that are folded onto it. A point with * is interpolated, which is least sure for the lowest branches, and can make a real mode imaginary. The moments make some equivalent directions unlike. Each line is only one of those, and its indices don't say which. Without the LO–TO splitting, its longitudinal modes may be too low at ζ = 0, and any interpolated point is less sure. Only the lowest and the highest modes are listed, and … stands for the rest.", "The remaining notes are on the crystal's structure and ground state.", "In its magnetic order, a distortion strains the crystal by up to 0.8% and shifts atoms by up to 0.05 Å, which is averaged out in the structure that is given.", "The ground state's band edges weren't searched for again with spin–orbit coupling, so its gap with that may be too wide.", "Without a U, the gap in r²SCAN of a compound with moments on an open d shell can be several times too narrow.", "By the formula's charges, its Ir has four 5d electrons, and in an octahedron spin–orbit coupling usually leaves such an ion with no moment (J = 0). So the real crystal may well have no moments on Ir, and no order of them. In our tests K₂OsBr₆ and Ba₂YIrO₆ kept their moments even with the coupling, though both are really non-magnetic (Warzanowski et al., doi:10.1103/PhysRevB.108.125120, 2023; and Hammerath et al., arXiv:1707.06027, 2017)."]}, "run_times": {"this_property": ["r²SCAN single point, 199 runs (88 atoms, 32 k-points, spin-polarised): 3.7 to 7.0 min each on 16 vCPUs (AMD EPYC), summing to 15 h.", "r²SCAN single point, 396 runs (176 atoms, 16 k-points, spin-polarised): 4.0 to 11 min each on 32 vCPUs, summing to 41 h.", "phonopy, phonon spectrum and thermal properties from given force constants (44 atoms): 6 s on 4 vCPUs (AMD EPYC).", "phonopy, phonon density of states from given force constants (44 atoms): 3 s on 4 vCPUs (AMD EPYC).", "phonopy, phonon dispersion from given force constants (44 atoms): 2 s on 4 vCPUs (AMD EPYC).", "Together these used 1563 vCPU-hours."]}}